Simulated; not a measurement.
{"formula": "BaCoO2Br", "space_group": "Cmcm", "property": "electric field gradients and quadrupole couplings", "method": {"name": "r²SCAN+U (U = 2.3 eV on Co)", "program": "dft", "known_error": "In our tests on 74 crystals, none a known magnet or with a U, 83 quadrupole couplings lay typically 10% from the measured ones, but small ones can be far off, and in four salts with nearly degenerate d orbitals Fe's Mössbauer splittings were mostly 1.6 to 3 times too large."}, "notes": ["The gradients are for atoms at rest. Vzz is the tensor's principal value of largest size. A coupling is the size of eQVzz/h, for the isotope's tabulated quadrupole moment Q (Stone, IAEA, INDC(NDS)-0833, 2021).", "The gradients are those of the magnetic state, whose order, uneven filling of the orbitals or slight distortion can give a site a gradient or an asymmetry that the structure's symmetry forbids. Where it makes a site's atoms differ, the largest is given. An NQR line leaves out the hyperfine field of that order, which would split it.", "The remaining notes are on the crystal's structure and ground state.", "In our tests on oxides, the gap in r²SCAN with a U missed measured ones by 0.5 eV on average, and was about as often too wide as too narrow.", "r²SCAN+U can choose the wrong magnetic order, or give one to a crystal that really has none."], "caution": "Some of these results are doubtful; see the notes after them.", "values": {"sites": {"Ba": {"Vzz_1e21_V_per_m2": -1.72, "asymmetry": 0.73, "isotope": "137Ba", "quadrupole_coupling_size_MHz": 9.81, "highest_NQR_line_MHz": 5.32}, "Co": {"Vzz_1e21_V_per_m2": 14.5, "asymmetry": 0.15, "isotope": "59Co", "quadrupole_coupling_size_MHz": 147, "highest_NQR_line_MHz": 31.4}, "O": {"Vzz_1e21_V_per_m2": -2.83, "asymmetry": 0.85, "isotope": "17O", "quadrupole_coupling_size_MHz": 1.75, "highest_NQR_line_MHz": 0.475}, "Br": {"Vzz_1e21_V_per_m2": 1.82, "asymmetry": 0.12, "Vzz_axis": "along b (towards a neighbouring Co)", "isotope": "79Br", "quadrupole_coupling_size_MHz": 13.6, "highest_NQR_line_MHz": 6.79}}}, "structure": {"cell": {"a": 5.84, "b": 13.941, "c": 5.414}, "sites": [["Ba", "4c", 0, 0.1199, 0.25], ["Co", "4c", 0, 0.492, 0.25], ["O", "8e", 0.2889, 0, 0], ["Br", "4c", 0, 0.7436, 0.25]], "relaxed_in": "r²SCAN+U (U = 2.3 eV on Co)", "starting_structure": "a calculated one from the Alexandria database"}, "ground_state": {"method": "r²SCAN+U", "program": "dft", "energy_above_hull_meV_per_atom": 15, "magnetic_order": "antiferromagnetic"}, "notes_on_the_results": {"notes": ["By Löwdin's projections, Br's p orbital along the axis of Vzz holds 1.83 electrons, and the two across it 1.83 each on average. These counts move charge from anions to cations, so they compare only between sites with like neighbours, and to about 0.03 electron. In our tests an imbalance of under 0.2 electron followed the gradient poorly.", "Where the asymmetry is near 1, Vzz's sign and axis say little.", "The remaining notes are on the crystal's structure and ground state.", "The electrons with a U may settle in several states, and this is the lowest that a search found in this cell."]}, "run_times": {"this_property": ["r²SCAN+U single point with electric field gradients (10 atoms, 200 k-points, spin-polarised): 1.7 min on 4 vCPUs (Intel Xeon).", "r²SCAN+U single point (10 atoms, 200 k-points, spin-polarised): 1.9 min on 4 vCPUs (Intel Xeon).", "Together these used 14 vCPU-minutes."]}}